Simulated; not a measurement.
{"defect": "a vacancy of O", "passivant": "F", "place": "1.8 Å into the amorphous SiO₂ from interface 2, amorphous InGaZnO₄ over amorphous SiO₂", "stack": "amorphous SiO₂ on amorphous InGaZnO₄ (model 2)", "series": ["the passivants of one O vacancy (at O100, a vacancy of O) in a stack of amorphous SiO₂ on amorphous InGaZnO₄ (model 2), by the passivant", "F at the O vacancy of amorphous SiO₂ in a stack of amorphous SiO₂ on amorphous InGaZnO₄ (model 2), by its depth at interface 2, amorphous InGaZnO₄ over amorphous SiO₂"], "model": "The clean cell has 245 atoms and is 11.0 × 11.0 Å in the plane. It repeats 14 Å of amorphous InGaZnO₄ and 13 Å of amorphous SiO₂, with no vacuum. The periodic stack has 14 Å of amorphous InGaZnO₄ and 13 Å of amorphous SiO₂, with two abrupt interfaces and no hydrogen. Both glasses were melted and quenched together, with walls to keep their cations from mixing, on the learned potential NEP89, and then annealed on the learned potential PET-MAD, while a restraint kept the layers from polarising along the normal. This one was chosen from 8 that r²SCAN relaxed, by their energies, gaps, built-in fields and odd coordinations. r²SCAN aged it by keeping whichever of 280 local disturbances lowered it, and relaxed its atoms and its period at a fixed area. It is one model of many possible local structures.", "method": "Plane-wave PAW DFT in our DFT code, with waves that fade out about a cutoff of 510 eV and end at 561, the one k-point (¼, ¼, ¼) and 0.01 eV of Gaussian smearing. The meta-GGA r²SCAN and the screened hybrid HSE06 each relaxed all the atoms, at a fixed lattice. The learned potential PET-MAD, which knows no charge, relaxed 42 starts of the bare defect and 44 with the passivant, and proposed their forms. Rough neutral single points, and then the relaxed states' orbitals, suggested which charges could be stable with the Fermi level between about -0.8 and 4.2 eV on HSE06's scale below. No charge past ±4 was tried, nor past ±2 in a cell that differs from the clean one only by an O atom or an added H. r²SCAN relaxed the likeliest forms, and any that were built by rule, with the charge +2, +1 or 0 when bare and +1, 0 or −1 with the passivant. In each charge that the bare defect or the passivated one held, it also relaxed any new form among the lowest two that another learned potential found from those forms and 32 or more distortions. For the bare and the passivated defect that search had two rounds, whose starts and forms are counted together, repeats included. The second had more and other distortions, and handed up to twice as many forms to r²SCAN. HSE06 relaxed the lowest of them, and further starts. Each charge's lowest state was then solved again with a free spin and a search for lower electronic states. A charge counts only if it stays at the defect, and its periodic images are removed by this study's own solution of Komsa and Pasquarello's model for layered dielectrics. The single points are only of the charges that HSE06 holds. So small a cell can't show a shallow level. A layer's band edges are calculated apart, in the same functional on a k-mesh, and lined up by the potential at its inner atoms. They are the bulk material's, and lack a thin layer's confinement, though a monolayer's are those of the lone sheet. A crystal's have r²SCAN's shift from spin–orbit coupling, which nothing else has, and a glass's lie in the tails of its bands. No energy has vibrations or temperature.", "known_errors": "Against 10 measured activation energies of H₂'s reaction with dangling bonds and of the H's loss, with zero-point terms, HSE06 was 0.35 eV off on average (16% of their size). That missed our marks, but beat predicting no change between like cases. The others' mean misses were: HISS 0.36 eV (17%), r²SCAN 0.39 eV (18%). At the Si and Ge of a channel, its barriers counted from H₂ in the gas were on average 0.33 eV too low (21%), and its energies to free an H atom 0.48 eV too high (18%). Some of the measured barriers count from H₂ dissolved in the oxide, which could move that first error by 0.1 eV (6%) either way. Those are all in Si, SiGe, SiC or SiO₂, and no other material's, passivant's or step's energy was checked. r²SCAN's anharmonic X–H stretches were on average 2.6% from 12 measured ones, some of them on free surfaces. That failed our check, as it did no better between like cases than predicting no change. Against 10 measured levels of dangling bonds at Si and SiC under SiO₂, HSE06 was 0.58 eV off on average (28% of the gap). That failed our check, as it did no better between like cases than predicting no change. On Si its +1/0 levels were on average 0.31 eV too low (28%), and its 0/−1 levels 0.13 eV too high (12%). On SiC those of a C adatom over a second-layer C, which may not be the measured centre, were 2.01 eV too high (62%). Against 46 measured levels of main-group defects in bulk crystals, placed in the middle of such stacks' channels, HSE06 gave a value for 43, and was 0.13 eV off on average (7% of the gap). That missed our marks, but beat predicting no change between like cases. Against 24 measured levels of transition metals placed likewise, HSE06 was 0.18 eV off on average (13% of the gap). That passed our check. Against 9 measured levels in insulators, which are less surely assigned, HSE06 gave a value for 7, and was 0.54 eV off on average (8% of the insulator's calculated gap), mostly too low. That missed our marks, but beat predicting no change between like cases. Against 36 measured valence offsets at insulators, HSE06 was 0.73 eV off on average (36% of their size), mostly too low. That missed our marks, but beat predicting no change between like cases. HSE06's isotropic hyperfine couplings were a median of 22% from 9 measured ones. That missed our marks, but beat predicting no change between like cases. This stack's HSE06 barrier for holes from amorphous InGaZnO₄ into amorphous SiO₂, as a mean over its interfaces, is 0.48 eV (30%) under one laboratory's measurement. A 4×4 k-mesh moved r²SCAN's formation energies of seven defects by up to 0.03 eV (about 1%) in a stack on Si that is 12 Å wide, and a Si vacancy's by 0.18 eV (about 5%) in one of 11 Å. The search for forms had one round unless the method says two, and it can miss a lower one, above all in a glass. After one round, a harder search put some charge over 0.1 eV lower in r²SCAN in 18 of 70 random defects, by 0.55 eV on average (19% of those formation energies) and up to 1.3. After two, a third round did so in 8 of 50 others, by 0.47 eV on average (23% of those formation energies) and up to 1.0. A state with fewer than two unpaired electrons had our DFT code's light search for lower electronic states, and its standard one lowered none of 180 such states. In 139 defects, VASP's r²SCAN levels on the same structures differed by 0.02 eV on average (0.8% of the first layer's HSE06 gap). In 73 cases drawn at random, a wider search from another seed found a passivated form over 0.1 eV lower in r²SCAN for 21, by up to 3.44 eV (74% of its binding energy). In 69 cases, VASP's r²SCAN binding energy on the same structures differed by 0.03 eV on average (0.5%).", "notes": ["The lone interstitial: In HSE06's charge 0 it brings the new bond Si155–F246. In HSE06's charge −1 it brings the new bond Si150–F246.", "Bare: The defect may have further levels in its own layer's wider gap, since a charge whose orbital lies in the bands of amorphous InGaZnO₄ can't be kept on it here.", "Bare: At a level outside the gap of amorphous InGaZnO₄, one of the two charges would in time give its carrier to those bands. It stays at the defect here, since this thin cell's gap is wider or its own atoms hold it.", "With the passivant: None of the other charges that were tried gave HSE06 a deep level in that range. This cell can't show a shallow level.", "With the passivant: The defect may have further levels in its own layer's wider gap, since a charge whose orbital lies in the bands of amorphous InGaZnO₄ can't be kept on it here."], "conventions": "Edges, levels and orbitals count from each functional's own valence edge of amorphous InGaZnO₄, where that layer comes nearest to the bare defect, though a lone interstitial inside that layer counts from the edge at its own place. A built-in field makes that edge vary with depth, which moves any energy that changes the charge. A binding energy is what it takes to remove the passivant, and a reaction energy is negative where passivation gives energy off. An energy at an edge or at mid-gap has the Fermi level there in amorphous InGaZnO₄, and each defect in its lowest held charge. Atoms keep their numbers in the clean stack, added ones follow those, and z runs across the layers. Each near atom is at its periodic image nearest the defect, so a bond may cross the cell's edge. An IAO charge is an atom's charge in our DFT code's intrinsic atomic orbitals.", "band_edges_eV": {"HSE06": {"amorphous InGaZnO₄": {"valence": 0.0, "conduction": 2.62}, "amorphous SiO₂": {"valence": -0.83, "conduction": 6.65}}, "HISS": {"amorphous InGaZnO₄": {"valence": 0.0, "conduction": 3.55}, "amorphous SiO₂": {"valence": -0.97, "conduction": 7.57}}, "TASK": {"amorphous InGaZnO₄": {"valence": 0.0, "conduction": 2.47}, "amorphous SiO₂": {"valence": -1.04, "conduction": 7.46}}, "r²SCAN": {"amorphous InGaZnO₄": {"valence": 0.0, "conduction": 1.51}, "amorphous SiO₂": {"valence": -0.81, "conduction": 5.56}}}, "binding_energy_eV": {"against a free F atom": {"with both in charge +1": {"HSE06": 6.79, "HISS": 6.98, "r²SCAN": 6.97}, "at the valence edge": {"HSE06": 3.4, "HISS": 3.03, "r²SCAN": 4.52}, "at mid-gap": {"HSE06": 4.71, "HISS": 4.81, "r²SCAN": 5.27}, "at the conduction edge": {"HSE06": 6.03, "HISS": 6.32, "r²SCAN": 6.03}}, "against interstitial F, as found at one place 5.4 Å into the amorphous SiO₂": {"at the valence edge, where HSE06 gives that the charge 0": {"HSE06": 2.06, "r²SCAN": 2.87}, "at mid-gap, where HSE06 gives that the charge 0": {"HSE06": 3.38, "r²SCAN": 3.62}, "at the conduction edge, where HSE06 gives that the charge −1": {"HSE06": 4.08, "r²SCAN": 4.07}}}, "reaction_energy_at_mid-gap_eV": {"exchanging atoms with F₂ molecules": {"HSE06": -3.94, "HISS": -4.16, "r²SCAN": -4.42}, "from HF, giving off 1/2 H₂": {"r²SCAN": -1.6}}, "effect on the gap of amorphous InGaZnO₄": {"bare, it has the charge +2 across the gap, as a fixed charge or an ionised donor; with the passivant, it has the charge +1 across the gap, as a fixed charge or an ionised donor": ["HSE06", "r²SCAN"], "bare, it has a deep level in the gap; with the passivant, it has the charge +1 across the gap, as a fixed charge or an ionised donor": ["HISS"]}, "lowest_held_charges_as_the_Fermi_level_rises_through_that_gap": {"bare": {"HSE06": ["+2"], "HISS": ["+2", "0"], "TASK": ["+2", "0"], "r²SCAN": ["+2"]}, "passivated": {"HSE06": ["+1"], "HISS": ["+1"], "r²SCAN": ["+1"]}}, "charge_transition_levels_eV": {"bare": {"+2/+1, which are never the lowest together in HSE06": {"HSE06": 3.39, "HISS": 3.95, "TASK": 2.43, "r²SCAN": 2.45}, "+2/0": {"HSE06": 2.79, "HISS": 3.42, "TASK": 1.84, "r²SCAN": 1.96}, "+1/0, which are never the lowest together in HSE06": {"HSE06": 2.2, "HISS": 2.89, "TASK": 1.25, "r²SCAN": 1.48}}, "passivated": "No deep level was found."}, "agreement_of_the_functionals": {"spread_of_the_binding_energy_at_mid-gap": "0.56 eV, or 12% of HSE06's binding energy", "all_give_the_reaction_with_the_elements_one_sign": true, "all_give_one_effect_on_the_gap": false}, "bare_at_mid-gap_in_HSE06": [{"charge": "+2", "net_spin_moment_mu_B": 0, "atoms": [{"atom": "Si162", "bonds_angstrom": {"O196": 1.571, "O114": 1.584, "O216": 1.588, "O213": 1.808}, "bond_angles_degrees": [95.3, 105.5, 108.1, 109.1, 118.7, 120.3], "iao_charge": 1.85, "iao_charge_in_the_clean_stack": 1.8}, {"atom": "In31", "bonds_angstrom": {"O68": 2.063, "O124": 2.11, "O217": 2.113, "O227": 2.277, "O101": 2.29, "O198": 2.337}, "iao_charge": 1.27, "iao_charge_in_the_clean_stack": 1.27}], "distances_across_the_defect_angstrom": {"Si162–In31": 4.81}, "new_bonds_angstrom": {"In31–O198": 2.34, "In31–O227": 2.28, "Si162–O213": 1.81}, "largest_move_of_a_host_atom_angstrom": {"within 5 Å": 1.46, "beyond": 0.35}, "included_correction_for_periodic_images_eV": 0.45}], "passivated_in_HSE06": [{"charge": "+1", "net_spin_moment_mu_B": 0, "atoms": [{"atom": "F246", "bonds_angstrom": {"Si162": 1.607}, "iao_charge": -0.53}], "new_bonds_angstrom": {"In31–O227": 2.31, "Si162–F246": 1.61}, "largest_move_of_a_host_atom_angstrom": {"within 5 Å": 0.47, "beyond": 0.21}, "included_correction_for_periodic_images_eV": 0.11, "near_atoms_angstrom": {"F246": [0.0, 0.0, 0.0], "Si162": [0.89, 0.23, -1.32], "O216": [2.15, -0.73, -1.16], "O114": [0.01, -0.16, -2.56], "O196": [1.46, 1.72, -1.28], "O198": [0.73, 2.27, 1.12], "In31": [1.17, 0.32, 2.47], "O201": [-0.88, -2.77, 0.19], "O101": [-0.05, -1.6, 2.61], "O124": [2.71, -0.71, 1.47], "O217": [-0.69, 1.22, 2.87], "Si141": [-0.68, 2.54, 1.92], "O240": [-1.85, 2.57, 0.84], "Si175": [1.48, 2.94, -0.2], "Si161": [-0.97, -2.66, 1.81], "Si159": [3.32, -0.76, -0.05], "O232": [-1.46, -2.38, -2.3]}}], "charges_tried_and_not_held_with_the_passivant": {"r²SCAN": {"0": "an electron lay in the stack's own empty states, wholly or in part", "−1": "an electron lay in the stack's own empty states, wholly or in part"}}, "run_times": ["r²SCAN relaxation in our DFT code, 41 runs (244 to 246 atoms): 64 to 1,429 s each on 16 vCPUs (AMD EPYC, AMD EPYC 9755, AMD EPYC 9R45, Intel Xeon, Intel Xeon 6975P-C).", "search of the defect's forms with the learned potential PET-MAD, 6 runs (244 to 246 atoms): 220 to 907 s each on 16 vCPUs (AMD EPYC, Intel Xeon).", "r²SCAN single point with a search for lower states in our DFT code, 7 runs (244 to 246 atoms): 119 to 435 s each on 16 vCPUs (AMD EPYC, Intel Xeon).", "r²SCAN rough single points on the proposed forms in our DFT code, 10 runs (244 to 246 atoms): 77 to 265 s each on 16 vCPUs (AMD EPYC, AMD EPYC 9755, Intel Xeon, Intel Xeon 6975P-C).", "relaxations with a learned potential, and not DFT, 12 runs (244 to 246 atoms): 6 to 11 s each on one shared H100.", "HSE06 relaxation in our DFT code, 2 runs (245 atoms): 499 to 879 s each on 16 vCPUs (AMD EPYC, Intel Xeon).", "HSE06 single point with a search for lower states in our DFT code, 6 runs (244 to 246 atoms): 36 to 54 s each on one H200.", "HSE06 relaxation in our DFT code, 6 runs (244 to 246 atoms): 22 to 38 s each on one H200.", "HISS single point with a search for lower states in our DFT code, 4 runs (244 to 245 atoms): 49 to 71 s each on one H200.", "TASK single point with a search for lower states in our DFT code, 4 runs (244 to 245 atoms): 170 to 367 s each on 16 vCPUs (AMD EPYC).", "HSE06 relaxation in our DFT code, 3 runs (245 atoms): 660 to 1,783 s each on 32 vCPUs (AMD EPYC, Intel Xeon).", "HSE06 single point with a search for lower states in our DFT code (245 atoms): 1,648 s on 32 vCPUs (AMD EPYC 9755).", "HISS single point with a search for lower states in our DFT code (245 atoms): 62 s on one H100.", "r²SCAN relaxation in our DFT code (245 atoms): 13 s on one H100."]}